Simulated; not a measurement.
{"formula": "Sc3Ni2PdGa3", "space_group": "P-62m", "property": "Bader charges", "method": {"name": "r²SCAN, with Bader's analysis of the density", "program": "our DFT code", "known_error": "In our tests on over 100 crystals, our DFT code's and VASP's mean charges of an element differed by 0.01 e in the median, and by about 0.3 e at most, in perchlorates, where our DFT code's match a calculation with all the electrons."}, "notes": ["A Bader charge is not an oxidation state: in a salt it's usually smaller, and in an alloy it also counts how the atoms share the space.", "Our own script averages the atoms' charges, and gives any maximum of the density on a bond between two like atoms of a non-metal or metalloid to those atoms.", "Electrons between the atoms, as in an electride, count as an atom's unless the density has a maximum there."], "structure": {"cell": {"a": 7.049, "c": 3.349}, "sites": [["Sc", "3f", 0.4019, 0, 0], ["Ni", "2d", "1/3", "2/3", 0.5], ["Pd", "1a", 0, 0, 0], ["Ga", "3g", 0.7188, 0, 0.5]], "relaxed_in": "r²SCAN", "starting_structure": "a calculated one from the Open Quantum Materials Database"}, "values": {"mean_charges_e": {"Sc": 1.55, "Ni": -1.22, "Pd": -1.1, "Ga": -0.37}, "mean_basin_volumes_Å3": {"Sc": 10.9, "Ni": 18.9, "Pd": 20.1, "Ga": 17.9}}, "ground_state": {"method": "r²SCAN", "program": "our DFT code", "energy_above_hull_meV_per_atom": 18, "magnetic_order": "none"}, "run_times": {"this_property": ["Our DFT code, r²SCAN single point with Bader charges (9 atoms, 735 k-points): 39 s on 4 vCPUs (AMD EPYC)."]}}